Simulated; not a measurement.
{"formula": "ScHfRh4Si2", "space_group": "Amm2", "property": "plasma frequency and Fermi velocity", "method": {"name": "r²SCAN", "program": "The DFT code and BoltzTraP2 26.3.1", "known_error": "In our tests on 28 metals, its plasma frequencies missed the measured ones by 13% in the median and were mostly too high, most of all in the magnets Fe and FeSn, at 1.7 and 2.6 times the measured."}, "notes": ["BoltzTraP2 interpolated the bands from 308 irreducible k-points. The sums over the Fermi surface are at 300 K, without spin–orbit coupling. The plasma frequency is Drude's, unscreened. All electrons are taken to have one mean free path λ, which isn't calculated. Correlations that make electrons heavier are left out."], "values": {"plasma_frequency_eV": 3.34, "rms_fermi_velocity_1e5_m_per_s": 3.97, "resistivity_times_mean_free_path_1e-16_ohm_m2": 18.8, "lowest_plasma_frequency_eV": 2.56, "highest_plasma_frequency_eV": 3.85, "resistivity_times_mean_free_path_along_best_axis_1e-16_ohm_m2": 14.8, "resistivity_times_mean_free_path_along_worst_axis_1e-16_ohm_m2": 31.4}, "structure": {"cell": {"a": 7.181, "b": 3.132, "c": 10.677}, "sites": [["Sc", "2a", 0, 0, 0], ["Hf", "2b", 0.5, 0, 0.061], ["Rh", "4c", 0.2065, 0, 0.666], ["Rh", "4c", 0.2967, 0, 0.3937], ["Si", "2a", 0, 0, 0.274], ["Si", "2b", 0.5, 0, 0.7871]], "relaxed_in": "r²SCAN", "starting_structure": "a calculated one from the Open Quantum Materials Database"}, "ground_state": {"method": "r²SCAN", "program": "dft", "energy_above_hull_meV_per_atom": 48, "magnetic_order": "none"}, "notes_on_the_results": {"notes": ["The plasma frequency is 3.85 eV along c, 3.47 along b and 2.56 along a, with a root mean square of 3.34. On their own k-mesh, these sums have 0.41 states per eV and atom at the Fermi level.", "The resistivity times λ is 14.8 × 10⁻¹⁶ Ω m² along c, 16.6 along b and 31.4 along a, with a harmonic mean of 18.8."]}, "run_times": {"this_property": ["r²SCAN single point with band energies (8 atoms, 432 k-points, bands at 120 k-points): 27 s on 4 vCPUs (AMD EPYC).", "r²SCAN single point with band energies, 2 runs (8 atoms, 432 k-points): 15 s (bands at 308 k-points) and 17 s (bands at 320 k-points) on 16 vCPUs (AMD EPYC).", "BoltzTraP2, band interpolation and Boltzmann transport, 2 runs (8 atoms, 6 bands): 5 s (120 irreducible k-points) and 6 s (308 irreducible k-points) on 4 vCPUs (AMD EPYC).", "Together these used 11 vCPU-minutes."]}}